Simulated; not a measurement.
{"formula": "YOsH5", "space_group": "Cmcm", "property": "band gap", "method": {"name": "HSE06, without phonons or spin–orbit coupling, but for the values that name the coupling", "program": "dft", "known_error": "In our tests on 13 compounds of Ru, Rh or Os without moments, to which it gave under 2.3 eV, HSE06's gap was always wider than the measured one, by 0.35 eV on average."}, "notes": ["If this gap lies between the filled and the empty d levels of Os, excitations within that shell can absorb light far below it.", "HSE06's band edges were sought on its k-mesh, at points where the ground state's bands lie at or near their edges, and where its own levels pointed to a narrower gap. So a place that symmetry doesn't fix is usually taken from those bands, and is only rough.", "The change that spin–orbit coupling makes to the gap is from HSE06 made self-consistent with it.", "Coordinates of k are in the reciprocal axes of the conventional cell."], "structure": {"cell": {"a": 4.774, "b": 8.319, "c": 6.135}, "sites": [["Y", "4c", 0, 0.3309, 0.25], ["Os", "4a", 0, 0, 0], ["H", "4c", 0, 0.8894, 0.25], ["H", "16h", 0.2373, 0.3737, 0.5662]], "relaxed_in": "r²SCAN", "starting_structure": "a guess, made by putting other elements into another crystal's structure, and relaxing or resizing it with learned potentials"}, "values": {"band_gap_eV": 2.54, "gap_type": "indirect", "valence_top_at": "near k = (0, 0, 0.19)", "conduction_bottom_at": "near k = (0.21, 0.02, 0.31)", "least_direct_gap_eV": 2.62, "least_direct_gap_at": "near k = (0.01, 0.03, 0.27)", "band_gap_with_spin_orbit_eV": 2.39, "least_direct_gap_with_spin_orbit_eV": 2.51}, "ground_state": {"method": "r²SCAN", "program": "dft", "energy_above_hull_meV_per_atom": 0, "band_gap_eV": 1.8, "band_gap_with_spin_orbit_eV": 1.66, "magnetic_order": "none"}, "notes_on_the_results": {"notes": ["At their nearest, the two edges' k-points lie 0.30 Å⁻¹ apart."]}, "run_times": {"this_property": ["HSE06 single point with band energies, 2 runs (14 atoms): 14 s (36 k-points, bands at 5 k-points) and 15 s (90 k-points, bands at 7 k-points) on 16 vCPUs (Intel Xeon).", "HSE06+SOC single point with band energies (14 atoms, 36 k-points, bands at 5 k-points): 58 s on 16 vCPUs (Intel Xeon).", "Together these used 23 vCPU-minutes."]}}